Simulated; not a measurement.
{"formula": "Ba2Ag4Sn3Sb", "space_group": "P-4m2", "property": "optical response and colour of a metal", "method": {"name": "r²SCAN", "program": "dft", "known_error": "In our tests on 21 metals, its reflectance near 633 nm missed the measured one by 4 percentage points in the median, but by 19 to 28 in copper, TiN and AuAl₂, and in an earlier test by 38 in VN."}, "notes": ["The spectrum is that of independent particles, without local fields or spin–orbit coupling. The free electrons' damping isn't calculated, but taken as 0.1 eV. The transitions between bands are smeared by 0.1 eV, and their lifetimes, which would smooth peaks and dips, are left out.", "A reflectance is a flat surface's at normal incidence, and the colour is that of its mirror reflection in daylight. They and ε are means over polarisations. The film is free-standing and has that mean ε, and the sunlight is AM1.5G. The sphere is far smaller than the wavelength, and a value for a range is a mean over photon energy. The dip is the lowest clear local minimum from 390 to 750 nm, and its place is only rough.", "r²SCAN puts the filled d bands of Ag too high, so any transitions from them begin too low, in a true metal by some tenths of an eV.", "The lowest plasmon is taken as the first energy at which ε₁ rises through zero with an ε₂ under 2, or under 5 if that zero is sharp. The strongest peak of energy loss can lie far higher. Over 8 eV ε₁ often grazes zero, so the plasmon can be many eV wide, and another zero could have counted. Its energy hasn't been tested against measurement."], "values": {"unscreened_plasma_energy_of_free_electrons_eV": 4.04, "least_unscreened_plasma_energy_over_polarisations_eV": 2.72, "polarisation_of_plasmon_and_onset": "across c", "lowest_plasmon_eV": 10.79, "interband_onset_eV": null, "reflectance_percent": {"450 nm": 46, "550 nm": 36, "633 nm": 49, "650 nm": 52}, "permittivity_at_633_nm": {"ε1": -3.3, "ε2": 8.7}, "dip_in_reflectance": {"wavelength_nm": 540, "reflectance_percent": 35}, "interband_ε2": {"0.5 eV": 83, "0.75 eV": 47, "1 eV": 23, "1.25 eV": 14, "1.5 eV": 13, "2 eV": 8.1, "3 eV": 11, "5 eV": 6.3}, "plasmonic_quality_−ε1/ε2_at_633_nm": 0.38, "colour_CIELAB": {"L*": 69, "a*": 11, "b*": -7, "C*": 13}, "sunlight_absorbed_by_an_opaque_piece_percent": 41, "daylight_through_a_10_nm_film_percent": 45, "width_of_hyperbolic_range_eV": 0.0, "absorption_of_a_small_sphere_in_water_um2_per_um3": {"400 to 700 nm": 22, "700 to 1350 nm": 7.9}, "mean_interband_ε2_from_800_to_2500_nm": 31}, "structure": {"cell": {"a": 4.865, "c": 11.429}, "sites": [["Ba", "2g", 0, 0.5, 0.2446], ["Ag", "1a", 0, 0, 0], ["Ag", "1b", 0.5, 0.5, 0], ["Ag", "2g", 0, 0.5, 0.6341], ["Sn", "1c", 0.5, 0.5, 0.5], ["Sn", "2g", 0, 0.5, 0.8762], ["Sb", "1d", 0, 0, 0.5]], "relaxed_in": "r²SCAN", "starting_structure": "a calculated one from the Alexandria database"}, "ground_state": {"method": "r²SCAN", "program": "dft", "energy_above_hull_meV_per_atom": 72, "magnetic_order": "none"}, "notes_on_the_results": {"notes": ["The free electrons' plasma energy is 4.04 eV (4.6 across c and 2.7 along c). The plasmon is given for light polarised across c, where the crystal conducts best. That polarisation's ε₁ first rises through zero at 2.24 eV, but with an ε₂ of 7.6 that is too damped to count as a plasmon. The lowest zero that is sharp, or has little loss, is the plasmon at 10.79 eV.", "Up to 8 eV, the mean ε₂ of the transitions between bands has a local peak of 13 at 2.6 eV. For light polarised across c, the ε₂ of the transitions between bands is already over 1 at 0.3 eV, the lowest energy that is looked at, so no onset is given. A clear window, in which it stays under 1 just above the plasmon, is looked for only where the plasmon lies under 5 eV.", "At 633 nm, by axis, ε is −4.6 + 9.1i across c and −0.69 + 7.8i along c. Depending on the polarisation, it reflects 54% across c and 40% along c, a contrast of 14 points.", "Between 0.5 and 5 eV, a small sphere of it in water absorbs with its most prominent peak at 2.14 eV, where its cross-section for each volume is 25 μm² per μm³ and ε is −2.2 + 8.0i for the polarisation that absorbs most. By 5 eV that cross-section has risen further, to 79. The sphere's plasmon needs ε₁ near −3.5 and a small ε₂.", "From 2.59 eV to 3.18 eV, ε₁ is negative for one polarisation and positive for another, and that is the widest of several such stretches. But to count as hyperbolic it has to be larger in size than ε₂ in both, and no such range is 0.05 eV wide. Within that stretch it comes nearest at 2.91 eV, where ε is −2.0 + 11i across c and 1.9 + 11i along c."]}, "run_times": {"this_property": ["r²SCAN single point with independent-particle optics (10 atoms, 256 k-points, 128-point k-mesh for the optics, 163 bands, k·p interpolation between the k-points): 2.2 min on 4 vCPUs (AMD EPYC)."]}}